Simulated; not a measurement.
{"defect": "N in place of O", "place": "6.3 Å into the amorphous SiO₂ from interface 2, monoclinic HfO₂(001) over amorphous SiO₂", "stack": "monoclinic HfO₂(001) on amorphous SiO₂", "series": ["N on the O site in a stack of monoclinic HfO₂(001) on amorphous SiO₂, by its depth at interface 2, monoclinic HfO₂(001) over amorphous SiO₂"], "model": "The clean cell has 267 atoms and is 11.5 × 11.6 Å in the plane. It repeats 13 Å of monoclinic HfO₂ and 14 Å of amorphous SiO₂, with no vacuum. The periodic stack has 13 Å of monoclinic HfO₂(001), at its own lattice, and 14 Å of amorphous SiO₂, with two abrupt interfaces and no hydrogen. The glass was melted and quenched between the crystal's faces, with springs to keep the crystal whole, on the learned potential NEP89, and then annealed on the learned potential PET-MAD, while a restraint kept the layers from polarising along the normal. This one was chosen from 8 that r²SCAN relaxed, by their energies, gaps, built-in fields and odd coordinations. r²SCAN aged it by keeping whichever of 377 local disturbances lowered it, and relaxed its atoms and its period. It is one model of many possible local structures.", "method": "Plane-wave PAW DFT in our DFT code, with waves that fade out about a cutoff of 510 eV and end at 561, the one k-point (¼, ¼, ¼) and 0.01 eV of Gaussian smearing. The meta-GGA r²SCAN and the screened hybrid HSE06 each relaxed all the atoms, at a fixed lattice. The learned potential PET-MAD, which knows no charge, relaxed 48 starts near this site and proposed 10 forms. Rough neutral single points, and then the relaxed states' orbitals, suggested which charges could be stable with the Fermi level between about -0.6 and 6.9 eV on HSE06's scale below. No charge past ±4 was tried, nor past ±2 in a cell that differs from the clean one only by an O atom or an added H. This case is an exception, as its search went on to +5. r²SCAN relaxed the likeliest forms, and some that were built by rule, with the charge +5, +3, +2, +1, 0 or −1. In each charge that it held, it also relaxed any new form among the lowest two that another learned potential found from those forms and 32 or more distortions. That search had two rounds, whose starts and forms are counted together, repeats included. The second had more and other distortions, and handed up to twice as many forms to r²SCAN. There were also starts with the guest bonded to nearby O atoms, as nitrite, sulfite or selenite, and with any H of its own as a proton beside it. HSE06 relaxed the lowest of them and further starts, with the charge +5, +2, +1, 0 or −1. Each charge's lowest state was then solved again, in every functional, with a free spin and a search for lower electronic states. A charge counts only if it stays at the defect. Its periodic images are removed by this study's own solution of Komsa and Pasquarello's model, with a Gaussian charge and a fitted dipole between layers of calculated permittivity, lined up at the far atoms. As a check, HSE06 relaxed each state again in a cell of twice the area, without that search. A layer's band edges are calculated apart, in the same functional on a k-mesh, and lined up by the potential at its inner atoms. They are the bulk material's, and lack a thin layer's confinement, though a monolayer's are those of the lone sheet. A crystal's have r²SCAN's shift from spin–orbit coupling, which nothing else has, and a glass's lie in the tails of its bands. No energy has vibrations or temperature.", "known_errors": "Against 10 measured levels of dangling bonds at Si and SiC under SiO₂, HSE06 was 0.58 eV off on average (28% of the gap). That failed our check, as it did no better between like cases than predicting no change. On Si its +1/0 levels were on average 0.31 eV too low (28%), and its 0/−1 levels 0.13 eV too high (12%). On SiC those of a C adatom over a second-layer C, which may not be the measured centre, were 2.01 eV too high (62%). Against 46 measured levels of main-group defects in bulk crystals, placed in the middle of such stacks' channels, HSE06 gave a value for 43, and was 0.13 eV off on average (7% of the gap). That missed our marks, but beat predicting no change between like cases. Against 24 measured levels of transition metals placed likewise, HSE06 was 0.18 eV off on average (13% of the gap). That passed our check. Against 9 measured levels in insulators, which are less surely assigned, HSE06 gave a value for 7, and was 0.54 eV off on average (8% of the insulator's calculated gap), mostly too low. That missed our marks, but beat predicting no change between like cases. Against 36 measured valence offsets at insulators, HSE06 was 0.73 eV off on average (36% of their size), mostly too low. That missed our marks, but beat predicting no change between like cases. HSE06's isotropic hyperfine couplings were a median of 22% from 9 measured ones. That missed our marks, but beat predicting no change between like cases. This stack's HSE06 barrier for holes from monoclinic HfO₂ into amorphous SiO₂, as a mean over its interfaces, is 0.44 eV (43%) under the median of 2 laboratories' measurements. A 4×4 k-mesh moved r²SCAN's formation energies of seven defects by up to 0.03 eV (about 1%) in a stack on Si that is 12 Å wide, and a Si vacancy's by 0.18 eV (about 5%) in one of 11 Å. The search for forms had one round unless the method says two, and it can miss a lower one, above all in a glass. After one round, a harder search put some charge over 0.1 eV lower in r²SCAN in 18 of 70 random defects, by 0.55 eV on average (19% of those formation energies) and up to 1.3. After two, a third round did so in 8 of 50 others, by 0.47 eV on average (23% of those formation energies) and up to 1.0. A state with fewer than two unpaired electrons had our DFT code's light search for lower electronic states, and its standard one lowered none of 180 such states. In 139 defects, VASP's r²SCAN levels on the same structures differed by 0.02 eV on average (0.8% of the first layer's HSE06 gap).", "notes": ["The defect may have further levels in its own layer's wider gap, since a charge whose orbital lies in the bands of monoclinic HfO₂ can't be kept on it here."], "conventions": "Edges, levels and orbitals count from each functional's own valence edge of monoclinic HfO₂, where that layer comes nearest to the defect. A formation energy has the Fermi level there, and exchanges atoms with N₂ molecules and O₂ molecules. Atoms keep their numbers in the clean stack. The near atoms' places count from the defect's centre, with z across the layers. Each is at its periodic image nearest that, so a bond may cross the cell's edge. An IAO charge is an atom's charge in our DFT code's intrinsic atomic orbitals. A distortion includes any shift of whole layers against each other, which so small a cell can exaggerate.", "the_site_in_the_clean_stack_in_HSE06": {"atoms": [{"atom": "O247", "bonds_angstrom": ["Si 1.628", "Si 1.630"], "bond_angles_degrees": [130.0], "iao_charge": -0.94}]}, "band_edges_eV": {"HSE06": {"monoclinic HfO₂": {"valence": 0.0, "conduction": 5.68}, "amorphous SiO₂": {"valence": -0.6, "conduction": 6.87}}, "HISS": {"monoclinic HfO₂": {"valence": 0.0, "conduction": 6.51}, "amorphous SiO₂": {"valence": -0.67, "conduction": 7.88}}, "TASK": {"monoclinic HfO₂": {"valence": 0.0, "conduction": 5.51}, "amorphous SiO₂": {"valence": -0.53, "conduction": 7.97}}, "r²SCAN": {"monoclinic HfO₂": {"valence": 0.0, "conduction": 4.58}, "amorphous SiO₂": {"valence": -0.5, "conduction": 5.87}}, "G₀W₀ from HSE06, in the bulk crystal, on HSE06's scale, with no like correction to the defect's levels": {"known_error": "G₀W₀'s edges aren't shown to be better than the hybrids'. It has no vertex terms or vibrations, its gap of Si is 1.41 eV, or 26% over the 1.12 measured at room temperature, and a start from r²SCAN made seven crystals' gaps 6 to 15% narrower.", "monoclinic HfO₂": {"valence": -0.84, "conduction": 5.76}}}, "lowest held charges as the Fermi level rises through the gap of monoclinic HfO₂": {"HSE06": ["+1", "0", "−1"], "HISS": ["+1", "0", "−1"], "TASK": ["+1", "0", "−1"], "r²SCAN": ["0", "−1"]}, "charge_transition_levels": [{"charges": "+1/0", "eV": {"HSE06": 0.55, "HISS": 1.13, "TASK": 0.21}, "against monoclinic HfO₂": {"in the gap": ["HSE06", "HISS", "TASK"]}, "in_HSE06": {"both_charges_can_be_the_lowest": true, "mass_weighted_distortion_angstrom_root_u": 2.4, "from the edges of monoclinic HfO₂, eV": {"over_valence": 0.55, "under_conduction": 5.13}, "from the edges of amorphous SiO₂, eV": {"over_valence": 1.15, "under_conduction": 6.32}, "at the fixed atoms of charge +1": {"vertical_level_eV": 2.18, "relaxation_energy_eV": 1.63}, "eV in a cell of twice the area": 0.53}}, {"charges": "0/−1", "eV": {"HSE06": 3.12, "HISS": 3.87, "TASK": 2.49, "r²SCAN": 2.37}, "against monoclinic HfO₂": {"in the gap": ["HSE06", "HISS", "TASK", "r²SCAN"]}, "in_HSE06": {"both_charges_can_be_the_lowest": true, "mass_weighted_distortion_angstrom_root_u": 1.9, "from the edges of monoclinic HfO₂, eV": {"over_valence": 3.12, "under_conduction": 2.57}, "from the edges of amorphous SiO₂, eV": {"over_valence": 3.72, "under_conduction": 3.76}, "at the fixed atoms of charge 0": {"vertical_level_eV": 4.48, "relaxation_energy_eV": 1.37}, "at the fixed atoms of charge −1": {"vertical_level_eV": 1.79, "relaxation_energy_eV": 1.32}, "eV in a cell of twice the area": 3.12}}], "U = E(q+1) + E(q−1) − 2E(q), in eV, by q": {"0": {"HSE06": 2.57, "HISS": 2.73, "TASK": 2.28}}, "charge_states": [{"charge": "+1", "formation_energy_eV": {"HSE06": 4.78, "HISS": 4.31}, "in_HSE06": {"net_spin_moment_mu_B": 2, "atoms": [{"atom": "N268", "bonds_angstrom": {"Si158": 1.826, "Si174": 1.829}, "bond_angles_degrees": [136.7], "iao_charge": -0.33}], "new_bonds_angstrom": {"Si158–N268": 1.83, "Si174–N268": 1.83}, "largest_move_of_a_host_atom_angstrom": {"within 5 Å": 0.27, "beyond": 0.14}, "hirshfeld_spins": {"N268": 1.58}, "hyperfine_couplings_MHz": [{"atom": "N268", "isotope": "N-14", "isotropic": 31.9, "principal_values": [-11.8, 52.6, 54.8]}, {"atom": "Si158", "isotope": "Si-29", "isotropic": 22.8, "principal_values": [20.7, 23.6, 24.0]}, {"atom": "Si174", "isotope": "Si-29", "isotropic": 22.7, "principal_values": [20.3, 23.8, 23.9]}, {"atom": "O195", "isotope": "O-17", "isotropic": -1.4, "principal_values": [-13.7, 3.6, 6.0]}], "localised_orbitals": [{"eV": 1.1, "spin": "down", "filling": 0.0, "share_on_the_near_atoms": 0.99, "largest_shares": {"N268": 0.77}}, {"eV": 1.35, "spin": "down", "filling": 0.0, "share_on_the_near_atoms": 0.99, "largest_shares": {"N268": 0.78}}], "included_correction_for_periodic_images_eV": 0.17, "near_atoms_angstrom": {"N268": [-0.05, -0.12, 0.22], "Si174": [0.46, 1.18, 1.4], "Si158": [-1.29, -1.47, 0.19], "O190": [-0.51, 2.36, 0.88], "O195": [-0.08, 0.39, 2.69], "O254": [-0.59, -2.59, -0.66], "O220": [-1.29, -1.74, 1.77], "O263": [2.04, 1.41, 1.29], "O228": [-2.65, -0.86, -0.36], "O213": [-2.34, 1.64, -0.84], "Si162": [-1.34, 2.84, -0.48], "Si177": [-1.1, -0.87, 3.14], "O235": [-0.21, 3.13, -1.59], "Si170": [-3.27, 0.38, -1.25], "O136": [1.65, 1.68, -2.7], "O215": [0.62, -0.59, -3.61], "Si183": [3.17, 2.22, 0.36]}}, "change of HSE06's formation energy in a cell of twice the area, eV": 0.02}, {"charge": "0", "formation_energy_eV": {"HSE06": 5.33, "HISS": 5.45, "r²SCAN": 5.25}, "in_HSE06": {"net_spin_moment_mu_B": 1, "atoms": [{"atom": "N268", "bonds_angstrom": {"Si174": 1.726, "Si158": 1.73}, "bond_angles_degrees": [122.8], "iao_charge": -0.81}], "new_bonds_angstrom": {"Si158–N268": 1.73, "Si174–N268": 1.73}, "largest_move_of_a_host_atom_angstrom": {"within 5 Å": 0.08, "beyond": 0.08}, "hirshfeld_spins": {"N268": 0.76}, "hyperfine_couplings_MHz": [{"atom": "N268", "isotope": "N-14", "isotropic": 23.2, "principal_values": [-16.8, -16.5, 102.8]}, {"atom": "Si174", "isotope": "Si-29", "isotropic": 37.9, "principal_values": [36.5, 38.4, 38.9]}, {"atom": "Si158", "isotope": "Si-29", "isotropic": 36.0, "principal_values": [34.6, 36.0, 37.5]}, {"atom": "O190", "isotope": "O-17", "isotropic": -4.1, "principal_values": [-22.2, 4.9, 5.0]}], "localised_orbitals": [{"eV": -0.26, "spin": "up", "filling": 1.0, "share_on_the_near_atoms": 0.89, "largest_shares": {"N268": 0.61}}, {"eV": 0.2, "spin": "down", "filling": 1.0, "share_on_the_near_atoms": 0.99, "largest_shares": {"N268": 0.72}}, {"eV": 3.48, "spin": "down", "filling": 0.0, "share_on_the_near_atoms": 0.99, "largest_shares": {"N268": 0.74}}], "included_correction_for_periodic_images_eV": 0.0, "near_atoms_angstrom": {"N268": [0.0, 0.0, 0.0], "Si174": [0.4, 1.08, 1.29], "Si158": [-1.14, -1.29, 0.17], "O190": [-0.55, 2.36, 0.91], "O254": [-0.54, -2.53, -0.65], "O228": [-2.59, -0.82, -0.38], "O220": [-1.27, -1.71, 1.74], "O195": [-0.08, 0.42, 2.72], "O263": [2.0, 1.4, 1.3], "O213": [-2.42, 1.71, -0.87], "Si162": [-1.33, 2.82, -0.46], "Si177": [-1.06, -0.85, 3.1], "O235": [-0.21, 3.09, -1.6], "Si170": [-3.25, 0.38, -1.24], "O136": [1.69, 1.7, -2.75], "O215": [0.64, -0.59, -3.64], "Si183": [3.12, 2.17, 0.38]}}, "change of HSE06's formation energy in a cell of twice the area, eV": 0.0}, {"charge": "−1", "formation_energy_eV": {"HSE06": 8.45, "HISS": 9.32, "r²SCAN": 7.62}, "in_HSE06": {"net_spin_moment_mu_B": 0, "atoms": [{"atom": "N268", "bonds_angstrom": {"Si174": 1.629, "Si158": 1.63}, "bond_angles_degrees": [122.8], "iao_charge": -1.25}], "new_bonds_angstrom": {"Si158–N268": 1.63, "Si174–N268": 1.63}, "largest_move_of_a_host_atom_angstrom": {"within 5 Å": 0.16, "beyond": 0.08}, "localised_orbitals": [{"eV": 2.41, "spin": "both", "filling": 1.0, "share_on_the_near_atoms": 0.99, "largest_shares": {"N268": 0.72}}, {"eV": 2.9, "spin": "both", "filling": 1.0, "share_on_the_near_atoms": 0.99, "largest_shares": {"N268": 0.72}}], "included_correction_for_periodic_images_eV": 0.18, "near_atoms_angstrom": {"N268": [0.05, 0.03, 0.01], "Si158": [-1.03, -1.19, 0.14], "Si174": [0.38, 1.05, 1.23], "O254": [-0.54, -2.52, -0.66], "O190": [-0.51, 2.46, 0.99], "O220": [-1.28, -1.68, 1.71], "O228": [-2.56, -0.87, -0.43], "O195": [-0.09, 0.46, 2.74], "O263": [2.0, 1.47, 1.35], "Si162": [-1.31, 2.79, -0.39], "O213": [-2.46, 1.73, -0.78], "Si177": [-1.05, -0.83, 3.05], "O235": [-0.21, 3.03, -1.58], "Si170": [-3.22, 0.38, -1.2], "O136": [1.73, 1.7, -2.77], "O215": [0.66, -0.61, -3.66], "Si183": [3.12, 2.16, 0.4]}}, "change of HSE06's formation energy in a cell of twice the area, eV": 0.01, "higher_forms_without_the_electronic_search": {"r²SCAN": [{"eV_higher": 1.28, "net_spin_moment_mu_B": 0, "new_bonds_angstrom": {"Si158–N268": 1.68, "Si174–N268": 1.68, "Si177–N268": 1.89}}]}}], "to_add_to_HSE06's_formation_energies_eV": {"with O from amorphous SiO₂ that is in equilibrium with the element Si": -4.29}, "charges_tried_and_not_held": {"HSE06": {"+5": "the charge or a change of bonds went elsewhere in the stack", "+2": "the charge or a change of bonds went elsewhere in the stack"}, "r²SCAN": {"+5": "a hole lay in the stack's own filled states, wholly or in part", "+3": "the charge or a change of bonds went elsewhere in the stack", "+2": "a hole lay in the stack's own filled states, wholly or in part", "+1": "a hole lay in the stack's own filled states, wholly or in part"}}, "agreement_of_the_functionals": {"formation_energies_of_one_sign": "3 of 3"}, "run_times": ["r²SCAN relaxation in our DFT code (267 atoms): 128 s on 16 vCPUs (AMD EPYC).", "search of the defect's forms with the learned potential PET-MAD, 2 runs (267 atoms): 209 to 371 s each on 16 vCPUs (AMD EPYC).", "r²SCAN single point with a search for lower states in our DFT code (267 atoms): 174 s on 32 vCPUs (AMD EPYC).", "r²SCAN rough single points on the proposed forms in our DFT code, 2 runs (267 atoms): 75 to 367 s each on 16 vCPUs (AMD EPYC 9755, Intel Xeon 6975P-C).", "r²SCAN relaxation in our DFT code, 21 runs (267 atoms): 14 to 61 s each on one H100.", "relaxations with a learned potential, and not DFT, 4 runs (267 atoms): 6 to 14 s each on one shared H100.", "r²SCAN single point with a search for lower states in our DFT code, 2 runs (267 atoms): 20 to 21 s each on one H100.", "HSE06 relaxation in our DFT code (267 atoms): 445 s on 32 vCPUs (AMD EPYC).", "HSE06 single point with a search for lower states in our DFT code (267 atoms): 61 s on one H200.", "HSE06 relaxation in our DFT code, 10 runs (267 to 534 atoms): 22 to 135 s each on one H100.", "HSE06 single point with a search for lower states in our DFT code, 7 runs (267 atoms): 71 to 256 s each on one H100.", "HISS single point with a search for lower states in our DFT code, 3 runs (267 atoms): 92 to 171 s each on one H100.", "HISS single point with a search for lower states in our DFT code (267 atoms): 89 s on one H200.", "TASK single point with a search for lower states in our DFT code, 3 runs (267 atoms): 20 to 65 s each on one H100.", "TASK single point with a search for lower states in our DFT code (267 atoms): 20 s on one H200."]}